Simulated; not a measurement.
{"formula": "WRh4Zn3", "space_group": "P4/mmm", "property": "optical response and colour of a metal", "method": {"name": "r²SCAN", "program": "dft", "known_error": "In our tests on 21 metals, its reflectance near 633 nm missed the measured one by 4 percentage points in the median, but by 19 to 28 in copper, TiN and AuAl₂, and in an earlier test by 38 in VN."}, "notes": ["The spectrum is that of independent particles, without local fields or spin–orbit coupling. The free electrons' damping isn't calculated, but taken as 0.1 eV. The transitions between bands are smeared by 0.1 eV, and their lifetimes, which would smooth peaks and dips, are left out.", "A reflectance is a flat surface's at normal incidence, and the colour is that of its mirror reflection in daylight. They and ε are means over polarisations. The film is free-standing and has that mean ε, and the sunlight is AM1.5G. The sphere is far smaller than the wavelength, and a value for a range is a mean over photon energy.", "The lowest plasmon is taken as the first energy at which ε₁ rises through zero with an ε₂ under 2, or under 5 if that zero is sharp. The strongest peak of energy loss can lie far higher. Over 8 eV ε₁ often grazes zero, so the plasmon can be many eV wide, and another zero could have counted. Its energy hasn't been tested against measurement."], "values": {"unscreened_plasma_energy_of_free_electrons_eV": 3.42, "least_unscreened_plasma_energy_over_polarisations_eV": 3.2, "polarisation_of_plasmon_and_onset": "along c", "lowest_plasmon_eV": 14.44, "interband_onset_eV": null, "reflectance_percent": {"450 nm": 58, "550 nm": 56, "633 nm": 54, "650 nm": 53}, "permittivity_at_633_nm": {"ε1": 16, "ε2": 27}, "interband_ε2": {"0.5 eV": 34, "0.75 eV": 25, "1 eV": 27, "1.25 eV": 27, "1.5 eV": 23, "2 eV": 28, "3 eV": 28, "5 eV": 7.4}, "colour_CIELAB": {"L*": 79, "a*": -1, "b*": -2, "C*": 2}, "sunlight_absorbed_by_an_opaque_piece_percent": 44, "daylight_through_a_10_nm_film_percent": 14, "width_of_hyperbolic_range_eV": 0.0, "absorption_of_a_small_sphere_in_water_um2_per_um3": {"400 to 700 nm": 7.9, "700 to 1350 nm": 3.8}, "mean_interband_ε2_from_800_to_2500_nm": 27}, "structure": {"cell": {"a": 4.22, "c": 6.16}, "sites": [["W", "1a", 0, 0, 0], ["Rh", "4i", 0, 0.5, 0.2494], ["Zn", "1b", 0, 0, 0.5], ["Zn", "1c", 0.5, 0.5, 0], ["Zn", "1d", 0.5, 0.5, 0.5]], "relaxed_in": "r²SCAN", "starting_structure": "a calculated one from the Alexandria database"}, "ground_state": {"method": "r²SCAN", "program": "dft", "energy_above_hull_meV_per_atom": 14, "magnetic_order": "none"}, "notes_on_the_results": {"notes": ["The free electrons' plasma energy is 3.42 eV (3.2 across c and 3.8 along c). The plasmon is given for light polarised along c, where the crystal conducts best. That polarisation's ε₁ first rises through zero at 0.90 eV, but with an ε₂ of 20 that is too damped to count as a plasmon. The lowest zero that is sharp, or has little loss, is the plasmon at 14.44 eV.", "Up to 8 eV, the mean ε₂ of the transitions between bands has a local peak of 31 at 2.4 eV. For light polarised along c, the ε₂ of the transitions between bands is already over 1 at 0.3 eV, the lowest energy that is looked at, so no onset is given. A clear window, in which it stays under 1 just above the plasmon, is looked for only where the plasmon lies under 5 eV.", "At 633 nm, depending on the polarisation, it reflects 55% across c and 52% along c, a contrast of 3 points.", "The absorption of a small sphere of it in water has no strong, clear peak between 0.5 and 5 eV, but rises to 72 μm² per μm³ by 5 eV. The sphere's plasmon needs ε₁ near −3.5 and a small ε₂.", "From 0.47 eV to 0.90 eV, ε₁ is negative for one polarisation and positive for another, and that is the widest of several such stretches. But to count as hyperbolic it has to be larger in size than ε₂ in both, and no such range is 0.05 eV wide. Within that stretch it comes nearest at 0.70 eV, where ε is 16 + 28i across c and −20 + 34i along c."]}, "run_times": {"this_property": ["r²SCAN single point with independent-particle optics (8 atoms, 500 k-points, 60 empty bands): 14 min on 4 vCPUs (AMD EPYC)."]}}